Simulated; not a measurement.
{"formula": "CsAcZnO3", "space_group": "P2_1/m", "property": "electric field gradients and quadrupole couplings", "method": {"name": "r²SCAN", "program": "dft", "known_error": "In our tests on 74 crystals, 83 quadrupole couplings of various elements lay typically 10% from the measured ones, and within 25% four times in five, though small ones can be far off."}, "notes": ["The gradients are for atoms at rest. Vzz is the tensor's principal value of largest size. A coupling is the size of eQVzz/h, for the isotope's tabulated quadrupole moment Q (Stone, IAEA, INDC(NDS)-0833, 2021). A site's number counts its element's sites in the structure's order.", "We haven't compared a gradient at Ac with measurement, so the known error doesn't cover it.", "The values leave out spin–orbit coupling.", "The remaining notes are on the crystal's structure and ground state.", "The gap in r²SCAN is typically 20 to 30% too narrow, by our tests.", "With spin–orbit coupling a gap in r²SCAN is usually too narrow, so it needn't be nearer the real one than the gap without."], "caution": "Some of these results are doubtful; see the notes after them.", "structure": {"cell": {"a": 8.325, "b": 3.838, "c": 8.53, "beta": 103.48}, "sites": [["Cs", "2e", 0.2067, 0.25, 0.1798], ["Zn", "2e", 0.61, 0.25, 0.0736], ["Ac", "2e", 0.1691, 0.25, 0.6468], ["O", "2e", 0.4638, 0.25, 0.8604], ["O", "2e", 0.8405, 0.25, 0.1599], ["O", "2e", 0.869, 0.25, 0.5469]], "relaxed_in": "r²SCAN", "starting_structure": "a calculated one from the Alexandria database"}, "values": {"sites": {"Cs": {"Vzz_1e21_V_per_m2": -8.23, "asymmetry": 0.41, "isotope": "133Cs", "quadrupole_coupling_size_MHz": 0.683, "highest_NQR_line_MHz": 0.144}, "Zn": {"Vzz_1e21_V_per_m2": -10.5, "asymmetry": 0.71, "Vzz_axis": "at 18° to its shortest bond (to O)", "isotope": "67Zn", "quadrupole_coupling_size_MHz": 31.1, "highest_NQR_line_MHz": 8.63}, "Ac": {"Vzz_1e21_V_per_m2": 54.6, "asymmetry": 0.0}, "O1": {"Vzz_1e21_V_per_m2": -4.6, "asymmetry": 0.63, "isotope": "17O", "quadrupole_coupling_size_MHz": 2.85, "highest_NQR_line_MHz": 0.801}, "O2": {"Vzz_1e21_V_per_m2": 5.95, "asymmetry": 0.25, "isotope": "17O", "quadrupole_coupling_size_MHz": 3.69, "highest_NQR_line_MHz": 1.09}, "O3": {"Vzz_1e21_V_per_m2": 1.13, "asymmetry": 0.98, "isotope": "17O", "quadrupole_coupling_size_MHz": 0.698, "highest_NQR_line_MHz": 0.185}}}, "ground_state": {"method": "r²SCAN", "program": "dft", "energy_above_hull_meV_per_atom": 51, "magnetic_order": "none"}, "notes_on_the_results": {"notes": ["Where the asymmetry is near 1, Vzz's sign and axis say little."]}, "run_times": {"this_property": ["r²SCAN single point with electric field gradients (12 atoms, 150 k-points): 49 s on 4 vCPUs (Intel Xeon)."]}}